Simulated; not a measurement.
{"formula": "CoPt6Zn5", "space_group": "Immm", "property": "relaxed structure and formation energy", "method": {"name": "r²SCAN", "program": "our DFT code", "known_error": "On magnetic metals in our tests, it missed measured formation enthalpies by 0.08 eV per atom and volumes by 2% on average. Its competing phases and elements may have used any of our builds. Put on one zero, their energies agreed within 0.13 meV per atom in nine of ten, but about one magnetic run in fifty ended in another state."}, "notes": ["A learned potential took the relaxation's first steps, and DFT finished it. No distortion of lower symmetry was looked for, except any that an order of spins or orbitals brings, so the crystal may be unstable against one.", "The values with spin–orbit coupling rest on a further run, with no atom moved and the spins started along c. All the others leave it out. In our tests on six compounds, our DFT code and VASP differed by 0.01 eV per atom on average in the coupling's effect on the formation energy.", "The hull is built from a list of measured and predicted phases of these elements, in the same method. Most of those were relaxed by a learned potential and then loosely by DFT, which in a few left the potential's cell as it was.", "In our tests the cohesive energies of 22 transition metals missed by 0.4 eV per atom on average, and a compound carries its elements' errors in proportion.", "The states at the Fermi level are averaged over about 0.1 eV.", "A label such as Pt1 counts that element's sites, in the structure's order.", "The formation energy is relative to ferromagnetic fcc Co (lower in r²SCAN than its usual form), fcc Pt and hcp Zn.", "Our list of phases has no other structure of this formula, so none was compared.", "r²SCAN puts the magnetic metals Cr, Fe and Co too low in energy beside many of their compounds, so one that has been made can seem unstable, most of all where that element is among its competing phases. In our tests, the formation energies of CoSb, Co₂P, Zr₂Co, HfCo₂, FeGe, FeSi and Cr₃Si lay about 0.1 to 0.2 eV per atom above measured ones, but those of Pt's alloys with Cr or Fe (CrPt₃, FePt, FePt₃ and Fe₃Pt) lay about as far below.", "r²SCAN can give a metal moments that are too large, or that the real one lacks, and can choose the wrong order."], "values": {"formation_energy_eV_per_atom": -0.535, "energy_above_hull_meV_per_atom": 15, "cohesive_energy_eV_per_atom": 4.38, "band_gap_eV": 0.0, "states_at_fermi_level_per_eV_per_atom": 0.29, "unenhanced_sommerfeld_coefficient_mJ_per_K2_per_mol_of_atoms": 0.68, "density_g_per_cm3": 15.3, "volume_Å3_per_atom": 14.08, "magnetic_order": "antiferromagnetic", "kind_of_order_is_decided_in_this_method": true, "net_moment_μB_per_formula_unit": 0.0, "formation_energy_with_spin_orbit_eV_per_atom": -0.505, "band_gap_with_spin_orbit_eV": 0.0, "states_at_fermi_level_with_spin_orbit_per_eV_per_atom": 0.3, "dimensions_of_bonding": 3, "is_polar": false, "nearest_neighbours_Å": {"Pt–Zn": 2.63, "Co–Pt": 2.66}, "neighbours": {"Co": "8 Pt (4 at 2.66 and 4 at 2.67 Å) and 4 Zn at 2.80 Å [cuboctahedron]", "Pt1": "6 Zn (2 at 2.63, 2 at 2.65 and 2 at 2.66 Å), 2 Co at 2.67 Å and 4 Pt at 2.84 Å [cuboctahedron]", "Pt2": "7 Zn at 2.65 to 2.70 Å, 1 Co at 2.66 Å and 4 Pt at 2.84 Å [cuboctahedron]", "Zn1": "8 Pt (4 at 2.65 and 4 at 2.66 Å) and 4 Zn at 2.85 Å [cuboctahedron]", "Zn2": "8 Pt (2 at 2.65 and 6 at 2.66 Å) and 4 Zn (2 at 2.85 and 2 at 2.87 Å) [cuboctahedron]", "Zn3": "8 Pt (2 at 2.63, 4 at 2.67 and 2 at 2.70 Å), 2 Co at 2.80 Å and 2 Zn at 2.87 Å [cuboctahedron]"}, "lowest_mixture_of_other_formulas": [{"formula": "PtZn", "space_group": "P4/mmm", "share_of_atoms": 0.833, "formation_energy_eV_per_atom": -0.632, "structure_is_from": "the Materials Project"}, {"formula": "CoPt2", "space_group": "I4/mmm", "share_of_atoms": 0.1, "formation_energy_eV_per_atom": -0.152, "structure_is_from": "Alexandria"}, {"formula": "Co3Pt", "space_group": "P6_3/mmc", "share_of_atoms": 0.067, "formation_energy_eV_per_atom": -0.117, "structure_is_from": "the Materials Project"}], "energy_above_that_mixture_meV_per_atom": 15}, "structure": {"cell": {"a": 4.017, "b": 6.988, "c": 12.036}, "sites": [["Co", "2a", 0, 0, 0], ["Pt", "4h", 0, 0.2472, 0.5], ["Pt", "8l", 0, 0.2509, 0.1666], ["Zn", "2d", 0.5, 0, 0.5], ["Zn", "4i", 0, 0, 0.3318], ["Zn", "4j", 0.5, 0, 0.1618]], "relaxed_in": "r²SCAN", "before_relaxation": {"source": "a calculated one from the Alexandria database", "space_group": "Immm", "cell": {"a": 4.053, "b": 7.097, "c": 12.059}, "sites": [["Co", "2a", 0, 0, 0], ["Pt", "4h", 0, 0.2499, 0.5], ["Pt", "8l", 0, 0.2494, 0.1663], ["Zn", "2d", 0.5, 0, 0.5], ["Zn", "4i", 0, 0, 0.3332], ["Zn", "4j", 0.5, 0, 0.162]]}}, "run_times": {"relaxation_and_ground_state": ["The learned potential PET-OMat, first guess at the structure, which DFT may not use (12 atoms): 9 s on 4 vCPUs (AMD EPYC).", "Our DFT code, r²SCAN single point, 2 runs (12 atoms): 14 s (48 k-points, spin-polarised) and 20 s (300 k-points, light settings) on 4 vCPUs (AMD EPYC).", "Our DFT code, r²SCAN single point, 10 runs (spin-polarised): from 10 s (12 atoms, 288 k-points, light settings) to 53 s (24 atoms, 288 k-points) on 16 vCPUs (AMD EPYC), summing to 5.0 min.", "Our DFT code, r²SCAN relaxation, 4 runs (spin-polarised): from 24 s (12 atoms, 243 k-points, 5 steps) to 2.2 min (24 atoms, 288 k-points, 4 steps) on 16 vCPUs (AMD EPYC), summing to 5.1 min.", "Our DFT code, r²SCAN single point with band energies (24 atoms, 288 k-points, bands at 232 k-points, spin-polarised): 2.1 min on 16 vCPUs (AMD EPYC).", "Our DFT code, r²SCAN single point with density of states (24 atoms, 64 k-points, 512-point k-mesh for the density of states, spin-polarised): 60 s on 16 vCPUs (AMD EPYC).", "Our DFT code, r²SCAN+SOC single point with density of states (24 atoms, 64 k-points, 512-point k-mesh for the density of states): 4.8 min on 16 vCPUs (AMD EPYC).", "Together these used 4.9 vCPU-hours."]}}